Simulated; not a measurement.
{"formula": "C9H11N3O4", "space_group": "P2_1", "property": "effective masses", "method": {"name": "r²SCAN+rVV10 without spin–orbit coupling or phonons, as the bare bands' conductivity masses, averaged over each edge's carriers at 300 K", "program": "The DFT code and BoltzTraP2 26.3.1"}, "notes": ["A carrier's mass is the harmonic mean over directions.", "The distance to the next band is the least at one k-point, among the states within 0.1 eV of the edge.", "A density-of-states mass gives the effective density of states at 300 K, and can lie under the conductivity mass where a band isn't parabolic.", "Values are capped at 50 mₑ. A heavier mass is only rough, and the interpolation's noise can make it far too light.", "Coordinates of k are in the reciprocal axes of the conventional cell.", "The remaining notes are on the crystal's structure and ground state.", "In a crystal of molecules, the gap in r²SCAN+rVV10 was typically 35 to 45% narrower than by G₀W₀ in our tests."], "structure": {"cell": {"a": 3.611, "b": 13.386, "c": 9.903, "beta": 101.5}, "sites": [["C", "2a", 0.0019, -0.0033, 0.268], ["C", "2a", -0.0213, 0.3465, 0.5886], ["C", "2a", 0.0208, 0.2885, 0.4656], ["C", "2a", 0.0682, 0.4427, 0.6074], ["C", "2a", 0.2869, 0, 0.8686], ["C", "2a", 0.3673, 0.1619, 0.9726], ["C", "2a", 0.3958, 0.0352, 0.751], ["C", "2a", 0.5073, 0.6356, 0.253], ["C", "2a", 0.5218, 0.7, 0.1449], ["H", "2a", 0.0589, 0.6539, 0.6132], ["H", "2a", 0.1335, 0.8073, 0.3327], ["H", "2a", 0.0682, 0.8908, 0.9693], ["H", "2a", 0.066, 0.8675, 0.7988], ["H", "2a", 0.1788, 0.4851, 0.5306], ["H", "2a", 0.2013, 0.031, 0.0617], ["H", "2a", 0.2576, 0.1823, 0.1649], ["H", "2a", 0.4178, 0.6632, 0.3443], ["H", "2a", 0.41, 0.9842, 0.6675], ["H", "2a", 0.4533, 0.7786, 0.149], ["H", "2a", 0.4538, 0.2847, 0.0936], ["O", "2a", 0.0983, 0.6961, 0.5291], ["O", "2a", 0.0707, 0.947, 0.1685], ["O", "2a", -0.0022, 0.0916, 0.2703], ["O", "2a", 0.1558, 0.3228, 0.3709], ["N", "2a", 0.1911, 0.9032, 0.8873], ["N", "2a", 0.2831, 0.0632, 0.9754], ["N", "2a", 0.3271, 0.2168, 0.0818]], "relaxed_in": "r²SCAN+rVV10", "starting_structure": "a measured one from the Crystallography Open Database"}, "values": {"electron_mass_mₑ": 7.5, "electron_masses_by_direction_mₑ": {"along a": 3.1, "along b": 17, "normal to the ab plane": 43}, "electron_density_of_states_mass_mₑ": 6.4, "effective_density_of_conduction_states_at_300_K_per_cm3": 4.1e+20, "conduction_bottom_at": "zone-boundary point k = (0.5, 0, 0)", "distance_to_the_next_conduction_band_eV": 0.0, "hole_mass_mₑ": 7.1, "hole_masses_by_direction_mₑ": {"along a": 3.8, "along b": 6.3, "normal to the ab plane": "over 50"}, "hole_density_of_states_mass_mₑ": 7.2, "effective_density_of_valence_states_at_300_K_per_cm3": 4.8e+20, "valence_top_at": "Γ", "distance_to_the_next_valence_band_eV": 0.0}, "ground_state": {"method": "r²SCAN+rVV10", "program": "dft", "energy_above_hull_meV_per_atom": 163, "magnetic_order": "none"}, "notes_on_the_results": {"notes": ["Holes, whose edge lies at Γ: 3.84 mₑ along a, 6.27 along b and 690 normal to the ab plane, with a harmonic mean of 7.12. Their density-of-states mass, with all bands and valleys, is 7.15 mₑ. At the edge's own wavevector, the next band lies 0.09 eV lower. Among the states within 0.1 eV of the edge, that vertical distance falls to zero.", "The remaining notes are on the crystal's structure and ground state.", "Its volume ends 7% smaller than in the measured structure from which it began. The calculation leaves out thermal and zero-point expansion."], "on_the_method": {"known_error": "We have no test on crystals of molecules or on bands as narrow as its electrons' and holes', whose masses depend strongly on the functional, and whose real carriers often hop as small polarons."}}, "run_times": {"this_property": ["r²SCAN+rVV10 single point with band energies, 5 runs (54 atoms, 20 k-points): from 12 s (bands at 1 k-point) to 65 s (bands at 320 k-points) on 16 vCPUs (AMD EPYC), summing to 3.5 min.", "BoltzTraP2, band interpolation and Boltzmann transport (54 atoms, 4 bands, 229 irreducible k-points): 2 s on 4 vCPUs (Intel Xeon).", "Together these used 57 vCPU-minutes."]}}